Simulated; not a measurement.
{"formula": "C9H11BrN2O3", "space_group": "P-1", "property": "electric field gradients and quadrupole couplings", "method": {"name": "r²SCAN+rVV10", "program": "dft", "known_error": "In our tests on 74 crystals, 83 quadrupole couplings of various elements lay typically 10% from the measured ones, and within 25% four times in five, though small ones can be far off."}, "notes": ["The gradients are for atoms at rest. Vzz is the tensor's principal value of largest size. A coupling is the size of eQVzz/h, for the isotope's tabulated quadrupole moment Q (Stone, IAEA, INDC(NDS)-0833, 2021). A site's number counts its element's sites in the structure's order.", "Our tests had no ²H, and no ¹⁴N in a molecule. Where water or a CH₃, NH₃ or NH₄ group turns, a measured coupling is an average, and can be far smaller.", "The remaining notes are on the crystal's structure and ground state.", "In a crystal of molecules, the gap in r²SCAN+rVV10 was typically 35 to 45% narrower than by G₀W₀ in our tests."], "structure": {"cell": {"a": 7.738, "b": 7.735, "c": 9.165, "alpha": 102.03, "beta": 97.97, "gamma": 108}, "sites": [["C", "2i", 0.0039, 0.3652, 0.2095], ["C", "2i", 0.149, 0.907, 0.2515], ["C", "2i", 0.1711, 0.6072, 0.8574], ["C", "2i", 0.217, 0.9811, 0.5348], ["C", "2i", 0.2572, 0.5107, 0.7412], ["C", "2i", 0.3544, 0.1124, 0.6547], ["C", "2i", 0.4113, 0.1819, 0.4376], ["C", "2i", 0.4779, 0.239, 0.595], ["C", "2i", 0.4839, 0.2672, 0.3212], ["H", "2i", 0.083, 0.7649, 0.261], ["H", "2i", 0.0427, 0.9579, 0.2048], ["H", "2i", 0.1015, 0.859, 0.5343], ["H", "2i", 0.1388, 0.5241, 0.9399], ["H", "2i", 0.155, 0.3793, 0.6669], ["H", "2i", 0.1883, 0.2601, 0.1509], ["H", "2i", 0.2437, 0.9048, 0.1746], ["H", "2i", 0.2714, 0.7446, 0.924], ["H", "2i", 0.257, 0.5994, 0.5379], ["H", "2i", 0.368, 0.4777, 0.8033], ["H", "2i", 0.4029, 0.6385, 0.3419], ["O", "2i", 0.0686, 0.2742, 0.1043], ["O", "2i", 0.0795, 0.4221, 0.3453], ["O", "2i", 0.3844, 0.2418, 0.1931], ["N", "2i", 0.2524, 0.0251, 0.4032], ["N", "2i", 0.3358, 0.6239, 0.643], ["Br", "2i", 0.3686, 0.1262, 0.863]], "relaxed_in": "r²SCAN+rVV10", "starting_structure": "a measured one from the Crystallography Open Database"}, "values": {"sites": {"C1": {"Vzz_1e21_V_per_m2": 4.05, "asymmetry": 0.79}, "C2": {"Vzz_1e21_V_per_m2": 3.68, "asymmetry": 0.07}, "C3": {"Vzz_1e21_V_per_m2": 0.78, "asymmetry": 0.61}, "C4": {"Vzz_1e21_V_per_m2": -1.85, "asymmetry": 0.64}, "C5": {"Vzz_1e21_V_per_m2": 3.0, "asymmetry": 0.48}, "C6": {"Vzz_1e21_V_per_m2": 2.81, "asymmetry": 0.59}, "C7": {"Vzz_1e21_V_per_m2": 1.89, "asymmetry": 0.58}, "C8": {"Vzz_1e21_V_per_m2": 1.39, "asymmetry": 0.32}, "C9": {"Vzz_1e21_V_per_m2": 3.09, "asymmetry": 0.37}, "H1": {"Vzz_1e21_V_per_m2": 2.83, "asymmetry": 0.08, "isotope": "2H", "quadrupole_coupling_size_MHz": 0.195, "highest_NQR_line_MHz": 0.15}, "H2": {"Vzz_1e21_V_per_m2": 2.74, "asymmetry": 0.07, "isotope": "2H", "quadrupole_coupling_size_MHz": 0.189, "highest_NQR_line_MHz": 0.145}, "H3": {"Vzz_1e21_V_per_m2": 2.9, "asymmetry": 0.11, "isotope": "2H", "quadrupole_coupling_size_MHz": 0.201, "highest_NQR_line_MHz": 0.156}, "H4": {"Vzz_1e21_V_per_m2": 2.67, "asymmetry": 0.04, "isotope": "2H", "quadrupole_coupling_size_MHz": 0.185, "highest_NQR_line_MHz": 0.141}, "H5": {"Vzz_1e21_V_per_m2": 2.78, "asymmetry": 0.08, "isotope": "2H", "quadrupole_coupling_size_MHz": 0.192, "highest_NQR_line_MHz": 0.148}, "H6": {"Vzz_1e21_V_per_m2": 2.35, "asymmetry": 0.13, "isotope": "2H", "quadrupole_coupling_size_MHz": 0.163, "highest_NQR_line_MHz": 0.127}, "H7": {"Vzz_1e21_V_per_m2": 2.79, "asymmetry": 0.09, "isotope": "2H", "quadrupole_coupling_size_MHz": 0.193, "highest_NQR_line_MHz": 0.149}, "H8": {"Vzz_1e21_V_per_m2": 2.72, "asymmetry": 0.04, "isotope": "2H", "quadrupole_coupling_size_MHz": 0.188, "highest_NQR_line_MHz": 0.143}, "H9": {"Vzz_1e21_V_per_m2": 3.43, "asymmetry": 0.18, "isotope": "2H", "quadrupole_coupling_size_MHz": 0.237, "highest_NQR_line_MHz": 0.188}, "H10": {"Vzz_1e21_V_per_m2": 2.72, "asymmetry": 0.07, "isotope": "2H", "quadrupole_coupling_size_MHz": 0.188, "highest_NQR_line_MHz": 0.144}, "H11": {"Vzz_1e21_V_per_m2": 2.93, "asymmetry": 0.08, "isotope": "2H", "quadrupole_coupling_size_MHz": 0.203, "highest_NQR_line_MHz": 0.156}, "O1": {"Vzz_1e21_V_per_m2": 12.3, "asymmetry": 0.16, "isotope": "17O", "quadrupole_coupling_size_MHz": 7.63, "highest_NQR_line_MHz": 2.28}, "O2": {"Vzz_1e21_V_per_m2": -15.0, "asymmetry": 0.1, "isotope": "17O", "quadrupole_coupling_size_MHz": 9.28, "highest_NQR_line_MHz": 2.78}, "O3": {"Vzz_1e21_V_per_m2": -13.9, "asymmetry": 0.62, "isotope": "17O", "quadrupole_coupling_size_MHz": 8.62, "highest_NQR_line_MHz": 2.43}, "N1": {"Vzz_1e21_V_per_m2": -5.63, "asymmetry": 0.11, "isotope": "14N", "quadrupole_coupling_size_MHz": 2.78, "highest_NQR_line_MHz": 2.17}, "N2": {"Vzz_1e21_V_per_m2": -7.46, "asymmetry": 0.28, "isotope": "14N", "quadrupole_coupling_size_MHz": 3.69, "highest_NQR_line_MHz": 3.02}, "Br": {"Vzz_1e21_V_per_m2": 76.7, "asymmetry": 0.03, "Vzz_axis": "towards a neighbouring C", "isotope": "79Br", "quadrupole_coupling_size_MHz": 572, "highest_NQR_line_MHz": 286}}}, "ground_state": {"method": "r²SCAN+rVV10", "program": "dft", "energy_above_hull_meV_per_atom": 230, "magnetic_order": "none"}, "notes_on_the_results": {"notes": ["By Löwdin's projections, Br's p orbital along the axis of Vzz holds 1.17 electrons, and the two across it 1.94 each on average. These counts move charge from anions to cations, so they compare only between sites with like neighbours, and to about 0.03 electron. In our tests such counts followed large changes of a gradient, but not always those of about 10%.", "The remaining notes are on the crystal's structure and ground state.", "Its volume ends 6% smaller than in the measured structure from which it began. The calculation leaves out thermal and zero-point expansion."]}, "run_times": {"this_property": ["r²SCAN+rVV10 single point with electric field gradients (52 atoms, 80 k-points): 21 s on 16 vCPUs (AMD EPYC).", "r²SCAN+rVV10 single point (52 atoms, 80 k-points): 33 s on 16 vCPUs (AMD EPYC).", "Together these used 14 vCPU-minutes."]}}